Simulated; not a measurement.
{"formula": "MgInGa2", "space_group": "Cmcm", "property": "optical response and colour of a metal", "method": {"name": "r²SCAN", "program": "dft", "known_error": "In our tests on 21 metals, its reflectance near 633 nm missed the measured one by 4 percentage points in the median, but by 19 to 28 in copper, TiN and AuAl₂, and in an earlier test by 38 in VN."}, "notes": ["The spectrum is that of independent particles, without local fields or spin–orbit coupling. The free electrons' damping isn't calculated, but taken as 0.1 eV. The transitions between bands are smeared by 0.1 eV, and their lifetimes, which would smooth peaks and dips, are left out.", "A reflectance is a flat surface's at normal incidence, and the colour is that of its mirror reflection in daylight. They and ε are means over polarisations. The film is free-standing and has that mean ε, and the sunlight is AM1.5G. The sphere is far smaller than the wavelength, and a value for a range is a mean over photon energy.", "The lowest plasmon is taken as the first energy at which ε₁ rises through zero with an ε₂ under 2, or under 5 if that zero is sharp. The strongest peak of energy loss can lie far higher. Over 8 eV ε₁ often grazes zero, so the plasmon can be many eV wide, and another zero could have counted. Its energy hasn't been tested against measurement."], "structure": {"cell": {"a": 4.15, "b": 12.204, "c": 6.641}, "sites": [["Mg", "4c", 0, 0.2333, 0.25], ["In", "4c", 0, 0.9445, 0.25], ["Ga", "8f", 0, 0.3958, 0.5523]], "relaxed_in": "r²SCAN", "starting_structure": "a calculated one from the Alexandria database"}, "values": {"unscreened_plasma_energy_of_free_electrons_eV": 7.56, "least_unscreened_plasma_energy_over_polarisations_eV": 5.19, "polarisation_of_plasmon_and_onset": "along c", "lowest_plasmon_eV": 12.48, "interband_onset_eV": null, "reflectance_percent": {"450 nm": 81, "550 nm": 79, "633 nm": 76, "650 nm": 75}, "permittivity_at_633_nm": {"ε1": -21, "ε2": 41}, "interband_ε2": {"0.5 eV": 61, "0.75 eV": 38, "1 eV": 40, "1.25 eV": 48, "1.5 eV": 41, "2 eV": 39, "3 eV": 12, "5 eV": 2.3}, "plasmonic_quality_−ε1/ε2_at_633_nm": 0.52, "colour_CIELAB": {"L*": 91, "a*": -1, "b*": -2, "C*": 2}, "sunlight_absorbed_by_an_opaque_piece_percent": 23, "daylight_through_a_10_nm_film_percent": 9, "width_of_hyperbolic_range_eV": 0.0, "absorption_of_a_small_sphere_in_water_um2_per_um3": {"400 to 700 nm": 5.6, "700 to 1350 nm": 2.5}, "mean_interband_ε2_from_800_to_2500_nm": 43}, "ground_state": {"method": "r²SCAN", "program": "dft", "energy_above_hull_meV_per_atom": 102, "magnetic_order": "none"}, "notes_on_the_results": {"notes": ["The free electrons' plasma energy is 7.56 eV (8.0 along a, 5.2 along b and 9.0 along c). The plasmon is given for light polarised along c, where the crystal conducts best. With the transitions between bands, the lowest plasmon lies at 12.48 eV, where that polarisation's ε₁ rises through zero and ε₂, with the free electrons' part, is 0.08.", "Up to 8 eV, the mean ε₂ of the transitions between bands has a local peak of 49 at 1.3 eV. For light polarised along c, the ε₂ of the transitions between bands is already over 1 at 0.3 eV, the lowest energy that is looked at, so no onset is given. A clear window, in which it stays under 1 just above the plasmon, is looked for only where the plasmon lies under 5 eV.", "At 633 nm, by axis, ε is −20 + 35i along a, 1.7 + 57i along b and −45 + 30i along c. Depending on the polarisation, it reflects 73% along a, 69% along b and 86% along c, a contrast of 17 points.", "The absorption of a small sphere of it in water has no strong, clear peak between 0.5 and 5 eV, but rises to 65 μm² per μm³ by 5 eV. The sphere's plasmon needs ε₁ near −3.5 and a small ε₂.", "From 0.97 eV to 1.97 eV, ε₁ is negative for one polarisation and positive for another. But to count as hyperbolic it has to be larger in size than ε₂ in both, and no such range is 0.05 eV wide. Within that stretch it comes nearest at 1.60 eV, where ε is −17 + 37i along a, 19 + 38i along b and −56 + 47i along c."]}, "run_times": {"this_property": ["r²SCAN single point with independent-particle optics (8 atoms, 384 k-points, 100 bands, k·p interpolation between the k-points): 3.0 min on 4 vCPUs (Intel Xeon)."]}}